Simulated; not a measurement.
{"formula": "Mg2MnF6", "space_group": "P4_2/mnm", "property": "relaxed structure and formation energy", "method": {"name": "r²SCAN+U (U = 1.7 eV on Mn)", "program": "dft", "known_error": "On oxides and halides with a U in our tests, it missed measured formation enthalpies by 0.03 eV per atom and volumes by 1% on average. Its competing phases and elements may have used any of our builds. Put on one zero, their energies agreed within 0.13 meV per atom in nine of ten, but about one magnetic run in fifty ended in another state."}, "notes": ["A learned potential took the relaxation's first steps, and DFT finished it. No distortion of lower symmetry was looked for, except any that an order of spins or orbitals brings, so the crystal may be unstable against one.", "The hull is built from a list of measured and predicted phases of these elements, in the same method. Most of those were relaxed by a learned potential and then loosely by DFT, which in a few left the potential's cell as it was.", "The energies of the metals with a U, and of O₂, F₂ and Cl₂, each have a shift that is fitted to measured formation enthalpies.", "In our tests on fluorides of Cr and Co, the method favoured the metal's higher valence by about 0.2 eV per metal atom, which bears on the energy above the hull.", "A label such as F1 counts that element's sites, in the structure's order.", "The formation energy is relative to hcp Mg, Mn's fitted energy and F₂'s fitted energy.", "In our tests on five chlorides and bromides, the gap in r²SCAN with a U was up to 1.5 eV too narrow. We have tested no fluoride, whose gap may be several eV too narrow.", "r²SCAN+U can choose the wrong magnetic order, or give one to a crystal that really has none."], "caution": "Some of these results are doubtful; see the notes after them.", "values": {"formation_energy_eV_per_atom": -3.543, "energy_above_hull_meV_per_atom": 7, "band_gap_eV": 4.29, "gap_is_direct": false, "least_direct_gap_eV": 4.59, "density_g_per_cm3": 3.46, "volume_Å3_per_atom": 11.61, "magnetic_order": "ferromagnetic", "kind_of_order_is_decided_in_this_method": false, "net_moment_μB_per_formula_unit": 5.0, "dimensions_of_bonding": 3, "is_polar": false, "nearest_neighbours_Å": {"Mg–F": 1.99, "Mn–F": 2.09}, "neighbours": {"Mg": "6 F (2 at 1.99 and 4 at 2.00 Å) [MgF₆ octahedron, angles 77 to 99°]", "Mn": "6 F (2 at 2.09 and 4 at 2.13 Å) [MnF₆ octahedron, angles 79 to 101°]", "F1": "2 Mg at 2.00 Å and 1 Mn at 2.09 Å", "F2": "2 Mg at 1.99 and 2.00 Å and 1 Mn at 2.13 Å"}, "shortest_distances_of_other_pairs_Å": {"Mg–Mn": 3.13, "Mg–Mg": 3.14}, "lowest_mixture_of_other_formulas": [{"formula": "MgF2", "space_group": "P4_2/mnm", "share_of_atoms": 0.667, "formation_energy_eV_per_atom": -3.849, "structure_is_from": "the Materials Project"}, {"formula": "MnF2", "space_group": "P4_2/mnm", "share_of_atoms": 0.333, "formation_energy_eV_per_atom": -2.953, "structure_is_from": "the Materials Project"}], "energy_above_that_mixture_meV_per_atom": 7}, "structure": {"cell": {"a": 4.717, "c": 9.39}, "sites": [["Mg", "4e", 0, 0, 0.3328], ["Mn", "2a", 0, 0, 0], ["F", "4f", 0.3135, 0.3135, 0], ["F", "8j", 0.2979, 0.2979, 0.3244]], "relaxed_in": "r²SCAN+U (U = 1.7 eV on Mn)", "before_relaxation": {"source": "a guess, made by putting other elements into a known structure and scaling its cell", "space_group": "P4_2/mnm", "cell": {"a": 4.773, "c": 9.55}, "sites": [["Mg", "4e", 0, 0, 0.3323], ["Mn", "2a", 0, 0, 0], ["F", "4f", 0.3079, 0.3079, 0], ["F", "8j", 0.2992, 0.2992, 0.3267]]}}, "notes_on_the_results": {"notes": ["The lowest orders that were compared lie within 1 meV per magnetic atom of each other, so in this method the crystal would order only below about 10 K, if at all, unless other pairs of spins couple more strongly.", "Through its 6 F, Mg shares edges with 1 Mg and 1 Mn, and corners with 4 Mg (Mg–F–Mg 135°) and 4 Mn. Through its 6 F, Mn shares edges with 2 Mg, and corners with 8 Mg.", "Another structure of this formula, one from Alexandria in space group P-31m, lies 16 meV per atom above the crystal.", "The magnetic order is undecided, since the lowest states are too close to rank with confidence.", "The gap depends on the order: in r²SCAN+U and on the same k-points, another state, with opposed spins and no net moment, has a gap that is 0.37 eV wider.", "Occupations of the d shells' natural orbitals, out of 1 for each spin, with U = 1.7 eV on Mn: Mn, majority 1.00 × 5 and minority 0.07 × 2, 0.02 × 3.", "The band gap is indirect, from R to Γ. Both edges of the gap belong to the majority spin. The least direct gap within one spin lies at Γ."]}, "run_times": {"relaxation_and_ground_state": ["The learned potential PET-OMat, first guess at the structure, which DFT may not use (18 atoms): 11 s on 4 vCPUs (Intel Xeon).", "r²SCAN+U single point, 6 runs (spin-polarised): from 12 s (18 atoms, 75 k-points) to 28 s (36 atoms, 32 k-points, light settings) on 4 vCPUs (AMD EPYC), summing to 1.9 min.", "r²SCAN+U single point, 4 runs (spin-polarised): from 9 s (36 atoms, 32 k-points, light settings) to 28 s (36 atoms, 96 k-points) on 16 vCPUs (AMD EPYC), summing to 59 s.", "r²SCAN+U relaxation (18 atoms, 75 k-points, spin-polarised, 5 steps): 10 s on 16 vCPUs (AMD EPYC).", "r²SCAN+U single point with band energies, 3 runs (18 atoms, 192 k-points, spin-polarised): from 11 s (bands at 18 k-points) to 15 s (bands at 59 k-points) on 16 vCPUs (AMD EPYC), summing to 37 s.", "Together these used 37 vCPU-minutes."]}}